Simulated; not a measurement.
{"formula": "LuNiBi", "space_group": "F-43m", "property": "phonon spectrum", "method": {"name": "harmonic phonons by finite displacements in r²SCAN", "program": "The DFT code for the forces and phonopy 4.13 for the interpolation, with our own scripts for the force constants and sums", "known_error": "In our tests of r²SCAN on insulators without moments, the highest optical frequency at Γ, without any longitudinal shift, was typically 1.3% from the measured one (91 crystals) and the entropy at 298 K 1.2% (62), with nine in ten within about 6 and 4%, but one soft polar mode was 30% too low."}, "notes": ["The force constants are from frozen waves at 6 distinct wavevectors, on a superlattice that is at least 12 Å across.", "The sums over the modes are given whether or not the crystal survives to each temperature, and leave out anharmonicity and thermal expansion.", "An instability between the calculated wavevectors could be missed, as could a weak one to a uniform strain.", "The Debye temperature is that of a Debye spectrum with the same mean frequency, and can lie far from the usual one, which rests on the sound waves.", "The dispersion's lines are in the reciprocal axes of the conventional cell, and run from Γ up to the wave that doubles the primitive cell. A point with * is interpolated, which is least sure for the lowest branches, and can make a real mode imaginary. Without the LO–TO splitting, its longitudinal modes may be too low at ζ = 0, and any interpolated point is less sure.", "The vibrations are calculated without spin–orbit coupling, which can shift them with such heavy atoms.", "The remaining notes are on the crystal's structure and ground state.", "Without spin–orbit coupling, the gap in r²SCAN of a compound of Pb, Bi or Po can be far wider than the real one, as it is in PbTe and Bi₂Te₃."], "caution": "Some of these results are doubtful; see the notes after them.", "values": {"has_imaginary_modes": false, "highest_frequency_cm-1": 190, "optical_frequencies_at_gamma_cm-1": [132, 132, 132, 177, 177, 177], "frequencies_at_zone_boundary_cm-1": {"X": [68, 73, 73, 122, 122, 148, 171, 171, 180], "L": [83, 83, 106, 106, 111, 132, 174, 174, 179]}, "dispersion_cm-1": {"(ζ, 0, 0)": {"ζ = 0": [0, 0, 0, 132, 132, 132, 177, 177, 177], "ζ = 1/4*": [27, 27, 53, 125, 131, 131, 176, 176, 182], "ζ = 1/2": [50, 50, 98, 106, 129, 129, 174, 174, 189], "ζ = 3/4*": [66, 66, 81, 125, 125, 132, 172, 172, 187], "ζ = 1": [68, 73, 73, 122, 122, 148, 171, 171, 180]}, "(ζ, ζ, 0)": {"ζ = 0": [0, 0, 0, 132, 132, 132, 177, 177, 177], "ζ = 1/4*": [37, 45, 68, 124, 125, 132, 176, 177, 183], "ζ = 1/2": [64, 84, 105, 105, 118, 133, 171, 173, 184], "ζ = 3/4*": [69, 83, 85, 112, 128, 144, 167, 171, 181], "ζ = 1": [68, 73, 73, 122, 122, 148, 171, 171, 180]}, "(ζ, ζ, ζ)": {"ζ = 0": [0, 0, 0, 132, 132, 132, 177, 177, 177], "ζ = 1/8*": [26, 26, 42, 130, 130, 130, 177, 177, 180], "ζ = 1/4*": [51, 51, 80, 124, 124, 127, 177, 177, 183], "ζ = 3/8*": [72, 72, 106, 114, 114, 126, 175, 175, 182], "ζ = 1/2": [83, 83, 106, 106, 111, 132, 174, 174, 179]}}, "density_of_states": {"bin_width_cm-1": 10, "percent_of_modes": [0, 0, 0, 1, 1, 2, 6, 9, 6, 5, 6, 8, 13, 7, 2, 0, 4, 18, 11]}, "mean_frequency_cm-1": 125, "mean_frequency_by_element_cm-1": {"Lu": 107, "Ni": 165, "Bi": 103}, "debye_temperature_of_the_mean_frequency_K": 240, "widest_gap_cm-1": 17, "branch_groups": [{"branches": 6, "range_cm-1": [0, 148], "kinetic_energy_percent": {"Bi": 47, "Lu": 46}}, {"branches": 3, "range_cm-1": [165, 190], "kinetic_energy_percent": {"Ni": 86}}], "zero_point_energy_meV_per_atom": 23.3, "vibrational_free_energy_meV_per_atom": {"50 K": 23, "100 K": 17, "200 K": -7, "298 K": -43, "600 K": -196, "1000 K": -460}, "vibrational_entropy_J_per_K_mol_atoms": {"50 K": 5.0, "100 K": 15.3, "200 K": 30.1, "298 K": 39.6, "600 K": 56.7, "1000 K": 69.4}, "isochoric_heat_capacity_J_per_K_mol_atoms": {"50 K": 10.2, "100 K": 18.9, "200 K": 23.2, "298 K": 24.1, "600 K": 24.7, "1000 K": 24.9}, "isochoric_specific_heat_at_298_K_J_per_g_K": 0.163, "mean_on_site_force_constant_N_per_m": {"Lu": 130, "Ni": 97, "Bi": 145}, "rms_displacement_along_one_axis_at_298_K_Å": {"Lu": 0.074, "Ni": 0.081, "Bi": 0.071}, "rms_displacement_along_one_axis_at_0_K_Å": {"Lu": 0.032, "Ni": 0.043, "Bi": 0.03}}, "structure": {"cell": {"a": 6.352}, "sites": [["Lu", "4a", 0, 0, 0], ["Ni", "4c", 0.25, 0.25, 0.25], ["Bi", "4b", 0.5, 0.5, 0.5]], "relaxed_in": "r²SCAN", "starting_structure": "a calculated one from the Materials Project"}, "ground_state": {"method": "r²SCAN", "program": "dft", "energy_above_hull_meV_per_atom": 0, "magnetic_order": "none"}, "notes_on_the_results": {"notes": ["With so small a gap the electrons are smeared by 0.15 eV, as a metal's are, which can put some of them across it.", "The band gap in r²SCAN is too small for Born charges, so the LO–TO splitting is left out near Γ, and the top of each band of modes may be too low. So may the highest frequency, and any gap between the bands may be too wide or not be real.", "The zone's boundary is listed only where a wave doubles the cell. The softest mode there has 52% of its kinetic energy on Lu and 48% on Bi, and moves the atoms mostly along the wavevector. Lu moves furthest."]}, "run_times": {"this_property": ["r²SCAN single point (3 atoms, 3,456 k-points): 11 s on 4 vCPUs (AMD EPYC).", "r²SCAN single point, 14 runs: from 31 s (3 atoms, 3,456 k-points) to 2.3 min (12 atoms, 864 k-points) on 16 vCPUs (AMD EPYC), summing to 20 min.", "phonopy, phonon spectrum and thermal properties from given force constants (3 atoms): 2 s on 4 vCPUs (AMD EPYC).", "phonopy, phonon density of states from given force constants (3 atoms): 2 s on 4 vCPUs (AMD EPYC).", "phonopy, phonon dispersion from given force constants (3 atoms): 2 s on 4 vCPUs (AMD EPYC).", "Together these used 5.5 vCPU-hours."]}}